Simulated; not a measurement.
{"formula": "ZrSiO4", "space_group": "I4_1/amd", "property": "a dopant's or impurity's charge states, levels and formation energy", "of": {"defect": "Ti on Zr's site"}, "series": ["Guests on Zr's site in ZrSiO4 (I4_1/amd)", "Ti on Zr's site in different crystals"], "results": {"r²SCAN": {"method": {"name": "r²SCAN supercell at one k-point, searched from several starting structures in PBEsol, corrected for its size, and set against HSE06's band edges", "program": "VASP 6.6.1 for the supercells and the alignment of the band edges, and our DFT code for the host's permittivities, gap in HSE06 and competing phases, with our own scripts for the search, the relaxations and the size correction", "known_error": "As it's run here, against 45 measured levels of 3d metals on a site (19 in Si or Ge), this method was 0.21 eV off on average, or 17% of the gap (101% at worst), and mostly too high, where guessing mid-gap is 24% off. Any that it didn't find in the gap (8) count as at its edge. That missed our pass mark, since it often mistook the change from one guest to another. As it's run here, 30 levels of 3d metals were 0.19 eV from measured ones on average, or 22% of their mean depth, and mostly too high. Any that it didn't find in the gap (1) count as at its edge. The tests of the method as it's run here weren't blind: the calculation, and our rules for which values count, were refined after results on those cases had been seen, though nothing was fitted to them. With earlier builds and no larger supercell, a blind test passed our mark on 28 levels of Ti to Cu, nearly all in tetrahedral semiconductors, whose depths were 0.18 eV from measured ones on average (21% of the mean depth), though both in gaps of over 3.5 eV were 0.8 eV too high. Formation energies were checked only for 8 interstitial 3d metals in Si, and were 0.43 eV (16%) from measured ones on average, and mostly too low.", "formation_energies": "They are VASP's, all lowered by 0.10 eV, which is our DFT code's difference from it on single points at a charge of 0, each with its own elements. That is because VASP's PAW files here are lighter."}, "values": {"host_band_gap_in_HSE06_eV": 6.45, "stable_charges": [0, -1, -2], "transition_levels": [{"charges": "0/-1", "above_valence_band_eV": 4.14, "below_conduction_band_eV": 2.3}, {"charges": "-1/-2", "above_valence_band_eV": 6.1, "below_conduction_band_eV": 0.34}], "formation_energy_with_fermi_level_at_valence_band_top_eV": {"0": 1.09, "-1": 5.23, "-2": 11.34}, "formation_energy_with_fermi_level_in_mid_gap_eV": 1.09, "growth_for_these_energies": {"favours_the_defect": "most", "chemical_potentials_from_elements_at_0_K_eV": {"Ti": -7.8, "Zr": -9.29}, "in_equilibrium_with": ["solid SiO₂ from the Materials Project", "solid TiO₂ from the Materials Project"]}, "unpaired_electrons": {"0": 0, "-1": 1, "-2": 2}}, "bader_charges": {"method": "Bader's partition of r²SCAN's density in our DFT code, on VASP's structures and spins, in units of e. They are usually much smaller than formal charges.", "by_the_cell's_charge": {"0": {"guest": 2.42, "atom_that_it_replaces": 2.77, "nearest_neighbours": [{"element": "O", "count": 8, "mean_charge": -1.48, "in_the_perfect_crystal": -1.52}]}, "−1": {"guest": 2.12, "atom_that_it_replaces": 2.77, "nearest_neighbours": [{"element": "O", "count": 8, "mean_charge": -1.52, "in_the_perfect_crystal": -1.52}]}, "−2": {"guest": 1.77, "atom_that_it_replaces": 2.77, "nearest_neighbours": [{"element": "O", "count": 7, "mean_charge": -1.54, "in_the_perfect_crystal": -1.52}]}}}, "second_code": {"method": "Our DFT code repeated the stable states in r²SCAN as single points on VASP's structures and spins, with its own PAW files and its own energies of the elements. It then searched each for a lower electronic state, with the spin free and the atoms held. The structures, the band edges, any change in a larger supercell and any hydrogen-like estimate are taken from the first calculation, so those aren't checked. For a localised carrier only the closed shell at its structure was repeated, since its energy is taken from that.", "levels_above_valence_band": {"(0/−1)": {"VASP_eV": 4.14, "dft_eV": 4.12, "difference_as_percent_of_the_gap": -0.4}, "(−1/−2)": {"VASP_eV": 6.1, "dft_eV": 6.12, "difference_as_percent_of_the_gap": 0.3}}, "formation_energy_from_the_elements_in_mid_gap": {"VASP_eV": 2.67, "dft_eV": 2.57, "difference_as_percent": -3.9}, "search_by_charge": {"0": "It found no state more than 0.05 eV lower.", "−1": "It found no state more than 0.05 eV lower.", "−2": "It found no state more than 0.05 eV lower."}}, "g0w0": {"method": "Our DFT code ran G₀W₀ from r²SCAN, without spin–orbit coupling, on the host's own cell, with a k-mesh of 3×3×3, and on the defect's closed shells, with the supercell's 96 sites and one k-point. A closed shell's quasiparticle gives the level with the atoms held, and our own code corrects that for the cell's size, taking its charge as a point. VASP's energy of the relaxation that follows is added where an electron leaves, and subtracted where one arrives. A level that takes several electrons at once is the mean of its steps. These levels weren't converged in the cell's size or checked against measurements, and a d or f level can depend strongly on the functional from which G₀W₀ starts.", "host's_gap_eV": 7.19, "levels": {"(0/−1)": {"r²SCAN's_level_as_percent_of_HSE06's_gap": 64, "G₀W₀'s_level_above_its_valence_band_eV": 4.11, "as_percent_of_its_gap": 57, "steps": [{"from_charge": 0, "to_charge": -1, "G₀W₀'s_level_with_the_atoms_held_eV": 4.96, "r²SCAN's_relaxation_energy_eV": 0.84}]}}}}, "HSE06": {"method": {"name": "HSE06 supercell at one k-point, with the atoms relaxed from where r²SCAN left them after a search in PBEsol, and corrected for its size", "program": "Our DFT code, after the semilocal runs in VASP 6.6.1, with our own scripts for the search, the relaxations and the size correction", "known_error": "As it's run here, against 45 measured levels of 3d metals on a site (19 in Si or Ge), this method was 0.18 eV off on average, or 16% of the gap (101% at worst), where guessing mid-gap is 24% off. Any that it didn't find in the gap (7) count as at its edge. That missed our pass mark, since it often mistook the change from one guest to another. As it's run here, 30 levels of 3d metals were 0.18 eV from measured ones on average, or 21% of their mean depth. Any that it didn't find in the gap (5) count as at its edge. The tests of the method as it's run here weren't blind: the calculation, and our rules for which values count, were refined after results on those cases had been seen, though nothing was fitted to them."}, "values": {"stable_charges": null, "transition_levels": null}}, "DD-RSH-CAM": {"method": {"name": "DD-RSH-CAM supercell at one k-point, with the atoms relaxed from where r²SCAN left them after a search in PBEsol, and corrected for its size", "program": "Our DFT code, after the semilocal runs in VASP 6.6.1, with our own scripts for the search, the relaxations and the size correction", "known_error": "As it's run here, against 42 measured levels of 3d metals on a site (19 in Si or Ge), this method was 0.23 eV off on average, or 19% of the gap (89% at worst), where guessing mid-gap is 24% off. Any that it didn't find in the gap (7) count as at its edge. That missed our pass mark, since it often mistook the change from one guest to another. It gave no value for 3 more. As it's run here, 27 levels of 3d metals were 0.44 eV from measured ones on average, or 51% of their mean depth. We count that as a miss. Any that it didn't find in the gap (7) count as at its edge. It gave no value for 3 more, which may be the harder ones. The tests of the method as it's run here weren't blind: the calculation, and our rules for which values count, were refined after results on those cases had been seen, though nothing was fitted to them."}, "values": {"host_band_gap_eV": 8.0, "stable_charges": null, "transition_levels": [{"charges": "+2/0", "above_valence_band_eV": null, "below_conduction_band_eV": null}, {"charges": "0/-1", "above_valence_band_eV": 4.07, "below_conduction_band_eV": 3.93}, {"charges": "-1/-2", "above_valence_band_eV": 6.95, "below_conduction_band_eV": 1.05}], "capture_of_a_carrier": {"charge_before": -1, "captures": "hole", "zero_phonon_line_eV": 4.07, "relaxation_energy_eV": 1.05, "mean_phonon_energy_meV": 87, "huang_rhys_factor": 12.2, "classical_barrier_to_nonradiative_capture_eV": 2.16, "emission_peak_if_radiative_eV": 3.01, "emission_width_at_300_K_eV": 0.74}}}}, "formation_energy_from_the_elements_in_mid_gap": {"about": "The guest comes from its element at 0 K, and any atom that it replaces returns to its own, so no compound limits their chemical potentials. The Fermi level is in the middle of HSE06's gap, and each method has its own lowest charge there. The elements have r²SCAN's structures and magnetic orders in each method, but for weak moments and moves worth under 0.05 eV, and any change that r²SCAN found in a larger supercell is added in each. Unless it's noted otherwise, the r²SCAN and rev-vdW-DF2 values are VASP's, shifted by our DFT code's difference from it on single points in r²SCAN. The HSE06 value comes from the same code and supercells as its levels, with no dispersion forces. The rev-vdW-DF2 value comes from single points in VASP on r²SCAN's structures and spins, at each charge within 0.5 eV of the lowest in r²SCAN. HSE06's and rev-vdW-DF2's formation energies haven't been checked against measurements.", "r²SCAN": {"program": "VASP, shifted towards our DFT code", "charge": 0, "energy_eV": 2.57}, "HSE06": {"no_value": "It isn't settled in this method."}, "rev-vdW-DF2": {"program": "VASP, shifted towards our DFT code", "charge": 0, "energy_eV": 2.31}, "agreement": {"on_the_sign": "they agree", "spread_eV": 0.26, "spread_as_percent_of_the_mean_size": 11}}, "explaining_quantities": {"about": "These are for the first supercell, and the charges that came out stable, except those whose energy is only an estimate. Each functional relaxes from the last one's structure, and stops once it's predicted to gain under 8 meV more (16 in r²SCAN, after its first step), so distances may be a few hundredths of an Å off its own minimum, or still the last one's. One k-point can split bonds that should be equal, by as much as 6% for a soft centre in a narrow gap, and so a splitting of that size doesn't show a real distortion. A guest's move off its site may be false too. Orbitals are Kohn–Sham ones at the supercell's one k-point, which misses the band edges, and count from that functional's own valence-band top with no correction for the cell's charge, so they aren't transition levels. The nearest atoms needn't all be bonded.", "host_band_edges_on_r²SCAN's_structure_with_the_mean_potentials_aligned": {"r²SCAN": {"valence_band_top_eV": 0.0, "conduction_band_bottom_eV": 5.23}, "HSE06": {"valence_band_top_eV": -0.82, "conduction_band_bottom_eV": 5.63}}, "host_static_permittivity_in_r²SCAN_principal_values": [11.9, 12.6, 12.6], "r²SCAN": {"moments_and_shares": "within VASP's atomic spheres", "nearest_atoms_of_the_replaced_atom_Å": {"O": [2.13, 2.13, 2.13, 2.13, 2.28, 2.28, 2.28, 2.28]}, "by_charge": {"+1": {"is_settled": false, "nearest_atoms_Å": {"O": [1.92, 2.04, 2.04, 2.12, 2.22, 2.22, 2.26, 2.32]}, "guest_off_its_site_Å": 0.17, "largest_move_of_a_host_atom_Å": 0.11, "percent_of_the_trapped_carrier_on_the_guest": 1}, "0": {"no_atom_moved_in_this_functional": true, "nearest_atoms_Å": {"O": [2.05, 2.05, 2.05, 2.05, 2.22, 2.23, 2.23, 2.23]}, "guest_off_its_site_Å": 0.0, "largest_move_of_a_host_atom_Å": 0.09, "the_cell's_moment_μB": 0, "highest_filled_orbital": {"eV": 0.02, "percent_on_the_guest": 0}, "lowest_empty_orbital": {"eV": 3.14, "percent_on_the_guest": 88}}, "-1": {"no_atom_moved_in_this_functional": true, "nearest_atoms_Å": {"O": [2.12, 2.12, 2.12, 2.12, 2.27, 2.27, 2.27, 2.28]}, "guest_off_its_site_Å": 0.0, "largest_move_of_a_host_atom_Å": 0.04, "the_cell's_moment_μB": 1, "moment_on_the_guest_μB": 0.92, "highest_filled_orbital": {"eV": 3.61, "percent_on_the_guest": 92}, "lowest_empty_orbital": {"eV": 4.9, "percent_on_the_guest": 83}}, "-2": {"nearest_atoms_Å": {"O": [2.12, 2.19, 2.19, 2.22, 2.26, 2.26, 2.41, 2.61]}, "guest_off_its_site_Å": 0.15, "largest_move_of_a_host_atom_Å": 0.18, "the_cell's_moment_μB": 2, "moment_on_the_guest_μB": 1.55, "highest_filled_orbital": {"eV": 5.1, "percent_on_the_guest": 80}, "lowest_empty_orbital": {"eV": 5.25, "percent_on_the_guest": 0}}}}, "HSE06": {"moments_and_shares": "Hirshfeld's and Voronoi's, in our DFT code", "nearest_atoms_of_the_replaced_atom_Å": {"O": [2.14, 2.14, 2.14, 2.14, 2.27, 2.27, 2.27, 2.27]}, "by_charge": {"+2": {"is_settled": false, "nearest_atoms_Å": {"O": [1.89, 1.93, 1.95, 2.1, 2.16, 2.17, 2.43, 2.5]}, "guest_off_its_site_Å": 0.32, "largest_move_of_a_host_atom_Å": 0.91, "the_cell's_moment_μB": 0, "highest_filled_orbital": {"eV": -0.01, "percent_on_the_guest": 0}, "lowest_empty_orbital": {"eV": 4.26, "percent_on_the_guest": 77}}, "0": {"is_settled": false, "no_atom_moved_in_this_functional": true, "nearest_atoms_Å": {"O": [2.05, 2.05, 2.05, 2.06, 2.22, 2.22, 2.23, 2.23]}, "guest_off_its_site_Å": 0.0, "largest_move_of_a_host_atom_Å": 0.09, "the_cell's_moment_μB": 0, "highest_filled_orbital": {"eV": 0.02, "percent_on_the_guest": 0}, "lowest_empty_orbital": {"eV": 4.45, "percent_on_the_guest": 79}}, "-1": {"is_settled": false, "nearest_atoms_Å": {"O": [2.14, 2.14, 2.14, 2.14, 2.28, 2.28, 2.28, 2.28]}, "guest_off_its_site_Å": 0.0, "largest_move_of_a_host_atom_Å": 0.05, "the_cell's_moment_μB": 1, "moment_on_the_guest_μB": 0.9, "highest_filled_orbital": {"eV": 2.76, "percent_on_the_guest": 80}, "lowest_empty_orbital": {"eV": 6.39, "percent_on_the_guest": 49}}, "-2": {"is_settled": false, "nearest_atoms_Å": {"O": [2.12, 2.2, 2.2, 2.25, 2.29, 2.28, 2.4, 2.69]}, "guest_off_its_site_Å": 0.16, "largest_move_of_a_host_atom_Å": 0.26, "the_cell's_moment_μB": 2, "moment_on_the_guest_μB": 1.69, "highest_filled_orbital": {"eV": 5.41, "percent_on_the_guest": 81}, "lowest_empty_orbital": {"eV": 6.47, "percent_on_the_guest": 0}}}}, "DD-RSH-CAM": {"moments_and_shares": "Hirshfeld's and Voronoi's, in our DFT code", "nearest_atoms_of_the_replaced_atom_Å": {"O": [2.14, 2.14, 2.14, 2.14, 2.27, 2.27, 2.27, 2.27]}, "by_charge": {"+2": {"is_settled": false, "nearest_atoms_Å": {"O": [1.88, 1.92, 1.92, 2.1, 2.14, 2.16, 2.53, 2.54]}, "guest_off_its_site_Å": 0.35, "largest_move_of_a_host_atom_Å": 0.96, "the_cell's_moment_μB": 0, "highest_filled_orbital": {"eV": -0.01, "percent_on_the_guest": 0}, "lowest_empty_orbital": {"eV": 6.02, "percent_on_the_guest": 77}}, "0": {"is_settled": false, "nearest_atoms_Å": {"O": [2.05, 2.05, 2.05, 2.06, 2.21, 2.21, 2.21, 2.21]}, "guest_off_its_site_Å": 0.0, "largest_move_of_a_host_atom_Å": 0.09, "the_cell's_moment_μB": 0, "highest_filled_orbital": {"eV": 0.03, "percent_on_the_guest": 0}, "lowest_empty_orbital": {"eV": 6.21, "percent_on_the_guest": 79}}, "-1": {"is_settled": false, "nearest_atoms_Å": {"O": [2.15, 2.16, 2.15, 2.15, 2.28, 2.28, 2.28, 2.28]}, "guest_off_its_site_Å": 0.0, "largest_move_of_a_host_atom_Å": 0.05, "the_cell's_moment_μB": 1, "moment_on_the_guest_μB": 0.92, "highest_filled_orbital": {"eV": 1.94, "percent_on_the_guest": 76}, "lowest_empty_orbital": {"eV": 8.01, "percent_on_the_guest": 0}}, "-2": {"is_settled": false, "nearest_atoms_Å": {"O": [2.14, 2.23, 2.23, 2.28, 2.31, 2.31, 2.39, 2.68]}, "guest_off_its_site_Å": 0.15, "largest_move_of_a_host_atom_Å": 0.26, "the_cell's_moment_μB": 2, "moment_on_the_guest_μB": 1.74, "highest_filled_orbital": {"eV": 5.06, "percent_on_the_guest": 83}, "lowest_empty_orbital": {"eV": 7.97, "percent_on_the_guest": 0}}}}}, "structure": {"host": {"relaxed_in": "r²SCAN", "relaxed_by": "our DFT code", "origin_choice": 2, "cell": {"a": 6.623, "c": 5.988}, "sites": [["Zr", "4a", 0, 0.75, 0.125], ["Si", "4b", 0, 0.25, 0.375], ["O", "16h", 0, 0.066, 0.1958]], "starting_structure": "a measured one from the Crystallography Open Database"}, "defect_in_r²SCAN": {"supercell_vectors_Å": [[6.623, -6.623, 5.988], [6.623, 6.623, 5.988], [-6.623, -6.623, 5.988]], "the_16_nearest_atoms_from_the_guest_by_charge_Å": {"+1, not settled": [["O", 0.0, -1.87, 0.43], ["O", 1.98, 0.17, -0.42], ["O", -1.98, 0.17, -0.42], ["O", 0.0, -1.03, -1.85], ["O", 1.19, 0.16, 1.86], ["O", -1.19, 0.16, 1.86], ["O", 0.0, 2.2, 0.52], ["O", 0.0, 1.39, -1.86], ["Si", 0.0, 0.19, -2.95], ["Si", 0.0, 0.18, 2.97], ["Si", 0.0, -3.12, 1.51], ["Zr", 0.0, -3.15, -1.51], ["Si", 3.24, 0.17, -1.48], ["Si", -3.24, 0.17, -1.48], ["Zr", 3.3, 0.17, 1.5], ["Zr", -3.3, 0.17, 1.5]], "0": [["O", 0.0, 2.0, 0.43], ["O", 2.0, 0.0, -0.43], ["O", -2.01, 0.0, -0.43], ["O", 0.0, -2.01, 0.43], ["O", 0.0, 1.2, -1.87], ["O", 1.2, 0.0, 1.87], ["O", 0.0, -1.21, -1.88], ["O", -1.21, 0.0, 1.88], ["Si", 0.0, 0.0, -2.96], ["Si", 0.0, 0.0, 2.97], ["Si", 0.0, 3.25, 1.49], ["Si", 3.25, 0.0, -1.49], ["Si", -3.25, 0.0, -1.49], ["Si", 0.0, -3.25, 1.49], ["Zr", 0.0, 3.29, -1.49], ["Zr", 3.29, 0.0, 1.49]], "-1": [["O", 0.0, 2.08, 0.41], ["O", 2.08, 0.0, -0.41], ["O", 0.0, -2.08, 0.41], ["O", -2.08, 0.0, -0.41], ["O", 0.0, 1.22, -1.92], ["O", 1.22, 0.0, 1.92], ["O", -1.22, 0.0, 1.92], ["O", 0.0, -1.23, -1.92], ["Si", 0.0, 0.0, 2.97], ["Si", 0.0, 0.0, -2.97], ["Zr", 0.0, 3.27, -1.47], ["Zr", 3.28, 0.0, 1.47], ["Zr", -3.28, 0.0, 1.47], ["Zr", 0.0, -3.28, -1.47], ["Si", 0.0, 3.29, 1.49], ["Si", 0.0, -3.29, 1.49]], "-2": [["O", 0.0, -2.11, 0.28], ["O", 2.12, 0.09, -0.53], ["O", -2.12, 0.09, -0.53], ["O", 0.0, 2.2, 0.25], ["O", -1.26, 0.08, 1.87], ["O", 1.26, 0.08, 1.87], ["O", 0.0, -1.17, -2.11], ["O", 0.0, 1.39, -2.21], ["Si", 0.0, 0.07, 2.88], ["Si", 0.0, 0.08, -3.11], ["Zr", -3.27, 0.07, 1.34], ["Zr", 3.27, 0.07, 1.34], ["Si", 0.0, -3.28, 1.37], ["Zr", 0.0, -3.19, -1.6], ["Si", 0.0, 3.38, 1.35], ["Si", -3.3, 0.08, -1.61]]}}}, "notes": {"on all the methods": ["Charges from +2 to −2 were calculated, in a supercell of 96 atoms whose images lie 11.1 Å apart. There, at one mean-value k-point, away from Γ, VASP relaxed 47 defect structures with PBEsol, and then, with r²SCAN, the best at each charge that the defect held. A relaxation stops, often at its first step in the second functional, once it is predicted to gain under 4 meV more in the first or 8 meV in the second (16 after its first step), and that gain is counted. One that runs out of steps may have up to 50 meV left. The size correction (after Kumagai and Oba) uses a static permittivity of 11.9 to 12.6 by axis. Of the structures in PBEsol, 24 began from random distortions, at charges of +2, 0, −1 and −2, and eleven of these came to no usable end. Where PBEsol left other forms near the best there, the lowest few were relaxed in r²SCAN too. Last, two in PBEsol began from the best structure of a nearby charge. That stage found no clearly lower state that is counted.", "With r²SCAN, VASP also ran the states that are stable or nearly so in a larger supercell, of 252 atoms whose images lie 14.5 Å apart, but not every run there finished and came to rest. So they all keep the first cell's energies.", "An electron that might trap itself beside it wasn't sought.", "Every value leaves out spin–orbit coupling, which in r²SCAN hardly changes the host's gap.", "The host was relaxed with its symmetry kept. On a coarser k-mesh that both codes took, VASP's gap with the supercell's PAW files differs from our DFT code's in HSE06 by +0.007 eV (+0.1%), and in DD-RSH-CAM by +0.024 eV (+0.3%).", "DD-RSH-CAM's share of exact exchange comes from the electronic permittivity in r²SCAN, and wasn't made self-consistent. Fitted to the screening in the random-phase approximation on r²SCAN's bands, its inverse range is 1.47 Å⁻¹.", "The search can still miss a lower structure. In 91 settled defects of a random sample, twelve further random starting structures at each charge that they held lowered the least energy at some Fermi level by over 0.1 eV in 11, in r²SCAN's first supercell. The median of those falls was 0.4 eV (17% of the gap), and the largest 1.9 eV. Counting unstable charges too, 27 of 424 states fell by over 0.1 eV. This record's values include no such further random structures.", "To scale any error here, 0.1 eV is 1.6% of this crystal's gap in HSE06. The tests and other runs of ours that the methods' notes cite mostly used earlier builds of the programs."], "on r²SCAN": ["Aligned by the mean electrostatic potential, HSE06's valence-band top lies 0.82 eV below r²SCAN's, and its conduction-band bottom 0.40 eV above r²SCAN's, whose gap is 5.23 eV with the supercell's settings. Unless it is said below, a deep level stays put while those edges move, so its depth changes by that edge's shift.", "At a charge of 0, it has 8 O at 2.05 to 2.23 Å, where Zr had 8 O at 2.14 to 2.27 Å. At a charge of −1, with one unpaired electron and 96% of the atoms' spin on one Ti, it has 8 O at 2.12 to 2.28 Å, where Zr had 8 O at 2.14 to 2.27 Å. At a charge of −2, with two unpaired electrons and 85% of the atoms' spin on one Ti, it has 7 O at 2.12 to 2.41 Å, where Zr had 8 O at 2.14 to 2.27 Å (of which 1 O is now 2.61 Å away). At a charge of +1 the defect has the localised hole. 70% of its orbital is on one O. The O's bond to Si, of 1.64 Å, lengthens by 0.05 Å, its bond to Ti, of 2.05 Å, lengthens by 0.22 Å, and its bond to Zr, of 2.31 Å, lengthens by 0.12 Å.", "At a charge of +2 it or the atoms near it can rearrange, but the best such structure that was found misses being stable by 0.06 eV where it comes nearest: it has 8 O at 1.91 to 2.45 Å, where Zr had 8 O at 2.14 to 2.27 Å, and lies 0.3 Å off the site, and one O atom has moved 0.8 Å off its site, and two O have formed a bond of 1.51 Å.", "Of that relaxation, 0.34 eV is the correction for the cell's size, mostly for the ions' polarisation beyond it. The motion and its forces are only those within the cell. By the forces that set off that motion, the phonons' mean energy is 89 meV, and so the Huang–Rhys factor is 8.5. That makes the band 0.61 eV wide at half its height in the cold, and 0.63 eV at 300 K. The two states' parabolas cross 3.8 eV up, which is the classical barrier to capture without light. Any error in HSE06's gap passes into these energies. Stiff modes rule the phonons' mean energy, so the Huang–Rhys factor is a lower bound. This isn't the light of a transition within Ti's own d or f shells, which wasn't calculated. The hole is taken from its band's edge, though by this method it first traps itself in this crystal, by 0.32 eV, which would lower the zero-phonon line by as much. In our tests of an earlier version of this method in GaN, emission peaks were 0.15 to 0.9 eV too low, or 4 to 26% of its gap.", "Where Ti has a partly filled d or f shell, its levels are less sure, since r²SCAN misplaces such a shell.", "A hole traps itself beside it by 0.45 eV, and in the perfect crystal by 0.32 eV, so the defect hardly binds it, and the energy and levels at a charge of +1 aren't counted.", "These numbers aren't settled, and are only for information. With the Fermi level at the valence-band top, the formation energy came out at 0.70 eV at a charge of +2 and 0.64 eV at +1. A localised carrier's energy is from an orbital of the distorted cell without it, and moves with its band edge from r²SCAN to HSE06. Counted from the valence-band top, the runs put the level (+1/0) at 0.45 eV.", "O₂ is taken as no richer than at 1000 K and 1 bar, and all else is at 0 K. With the Fermi level less than 1.22 eV below the conduction-band bottom its energy is below zero, so it would form until it had pushed the Fermi level back.", "The level (−1/−2) lies inside r²SCAN's own conduction band, and would leave the gap if it moved with that edge to HSE06's. By this method, the last electron at a charge of −2 is bound hardly more deeply, if at all, than one that traps itself in the perfect crystal, which gains 0.57 eV with its self-interaction avoided. So it may belong or pass to the host, and that charge may not be stable. HSE06 often makes so wide a gap too narrow, by a few tenths of an eV or, in the widest, by over 2 eV, so levels may lie further from one edge or both than is given, and one just inside the true gap may be missed. The edges' error also passes into the formation energies of charged states, and of those with a shallow or localised carrier.", "The chemical potentials rest on energies at 0 K in r²SCAN, by our DFT code, of the elements, the host and any competing phases, each relaxed within its symmetry and searched for lower magnetic states in small cells. Those phases were picked from lists of known and predicted crystals by earlier calculations and learned potentials' estimates, so one may have been missed. Unmeasured cells that seem to be only the host with a little of the guest weren't counted.", "The formation energy depends only on the difference between the two chemical potentials, and other pairs may give the same.", "Only the nearest neighbours are listed, so longer bonds may be left out."], "on HSE06": ["Our DFT code then relaxed the perfect cell and five of the defect's structures in HSE06, on the same lattice. The perfect cell's atoms moved by up to 0.01 Å, which gained 0.01 eV, and the defect's structures were given the same moves beforehand. The valence-band top and the gap of 6.46 eV are HSE06's by our DFT code for the crystal's own cell, whose atoms were relaxed likewise, but on a k-mesh and with its symmetry kept. That widened the gap by 0.01 eV.", "At each structure's end our DFT code searched for a lower electronic state, with the net spin free. The atoms were held in that search, so it can miss a state that is lower only once they have moved. For the states that count it found none more than 0.03 eV lower.", "Its levels in HSE06 aren't settled, since the study in r²SCAN, with self-interaction taken out, traps a hole on it, and the hybrid binds it less than that study does, and by under 0.6 eV if at all, starting from a structure from that study.", "That study's energy at a charge of +1 isn't plain r²SCAN's, whose self-interaction tends to spread a carrier. The trapped hole's energy is taken from its orbital, as calculated in the same structure without that carrier. Not all of that study's levels are settled.", "These further numbers aren't settled. By HSE06's own states, at +2, +1, 0, −1 and −2, the metastable (+1/0) lies 0.10 eV above the valence-band top, (+2/0) lies 0.36 eV above the valence-band top, (0/−1) lies 2.83 eV below the conduction-band bottom and (−1/−2) lies 0.29 eV below the conduction-band bottom."], "on DD-RSH-CAM": ["Our DFT code then relaxed the perfect cell and five of the defect's structures in DD-RSH-CAM, on the same lattice. The perfect cell's atoms moved by up to 0.01 Å, which gained 0.12 eV, and the defect's structures were given the same moves beforehand. The valence-band top and the gap of 8.00 eV are DD-RSH-CAM's by our DFT code for the crystal's own cell, whose atoms were relaxed likewise, but on a k-mesh and with its symmetry kept. That narrowed the gap by 0.01 eV. DD-RSH-CAM's share of exact exchange falls from 100% at short range to 26% at long range, which is the inverse of the crystal's electronic permittivity, and is half way between at 0.3 Å. Where a band edge is made of d levels whose shell isn't full, DD-RSH-CAM's gap can be far too wide: by 1 to 3 eV in the monoxides from MnO to NiO (Liu et al., 2020, J. Phys.: Condens. Matter 32, 015502). In our tests it is 0.7 eV too wide in TiO₂, whose shell is empty, and in LiCoO₂, whose cobalt has no moment, it is 6.5 eV where HSE06 gives 4.2.", "The study in r²SCAN has these doubts. A hole traps itself beside it by 0.45 eV, and in the perfect crystal by 0.32 eV, so the defect hardly binds it, and the energy and levels at a charge of +1 aren't counted. The hybrid started only from its structures, so a level beside a charge of +1 isn't settled here either.", "At each structure's end our DFT code searched for a lower electronic state, with the net spin free. The atoms were held in that search, so it can miss a state that is lower only once they have moved. For the states that count it found none more than 0.03 eV lower.", "As the Fermi level rises through the gap, the defect's charge seems to go from +2 to 0, then −1, then −2. (+2/0) isn't settled, and came out 1.43 eV above the valence-band top and 6.57 eV below the conduction-band bottom. It takes more than one electron at once (negative U), and there the charge +1 lies 0.12 eV higher. (0/−1) lies 4.07 eV above the valence-band top and 3.93 eV below the conduction-band bottom. (−1/−2) lies 6.95 eV above the valence-band top and 1.05 eV below the conduction-band bottom.", "That puts (+1/0) 6.00 eV, (0/−1) 2.30 eV and (−1/−2) 0.34 eV below HSE06's conduction-band bottom. That study's energy at a charge of +1 isn't plain r²SCAN's, whose self-interaction tends to spread a carrier. The trapped hole's energy is taken from its orbital, as calculated in the same structure without that carrier. Not all of that study's levels are settled.", "At a charge of 0, it has 8 O at 2.05 to 2.21 Å, where Zr had 8 O at 2.15 to 2.26 Å. At a charge of −1, with one unpaired electron and 92% of the atoms' spin on one Ti, it has 8 O at 2.15 to 2.28 Å, where Zr had 8 O at 2.15 to 2.26 Å. At a charge of +2, it has 6 O at 1.88 to 2.16 Å, where Zr had 8 O at 2.15 to 2.26 Å (of which 2 O are now 2.53 Å away), and lies 0.4 Å off the site, and one O atom has moved 1.0 Å off its site, and two O have formed a bond of 1.43 Å. At a charge of −2, with two unpaired electrons and 88% of the atoms' spin on one Ti, it has 7 O at 2.14 to 2.39 Å, where Zr had 8 O at 2.15 to 2.26 Å (of which 1 O is now 2.68 Å away).", "The defect's own relaxation in DD-RSH-CAM gained 0.21 eV at +2, 0.11 eV at +1, 0.01 eV at 0, 0.02 eV at −1 and 0.14 eV at −2. With self-interaction taken out, the study in r²SCAN traps a hole 0.45 eV from the valence-band top, at a charge of +1. Methods can differ by half an eV or more on such a carrier, even on one structure.", "At a charge of −1 the defect can capture a hole from the valence-band top, which frees 4.07 eV. The atoms then move, by 1.5 amu^½ Å in mass-weighted distance, and give 1.05 eV to phonons, so the emission peaks at 3.01 eV. Of that relaxation, 0.35 eV is the correction for the cell's size, mostly for the ions' polarisation beyond it. The motion and its forces are only those within the cell. By the forces that set off that motion, the phonons' mean energy is 87 meV, and so the Huang–Rhys factor is 12. That makes the band 0.71 eV wide at half its height in the cold, and 0.74 eV at 300 K. The two states' parabolas cross 2.2 eV up, which is the classical barrier to capture without light. Any error in DD-RSH-CAM's gap passes into these energies. Stiff modes rule the phonons' mean energy, so the Huang–Rhys factor is a lower bound. This isn't the light of a transition within Ti's own d or f shells, which wasn't calculated. This hybrid's light, as it's calculated here, wasn't checked against measurement.", "Where Ti has a partly filled d or f shell, its levels are less sure, since its starting structures and spins come from semilocal functionals, and a hybrid too can misplace such a shell.", "In the study in r²SCAN, the last electron at a charge of −2 is bound hardly more deeply, if at all, than one that traps itself in the perfect crystal, which gains 0.57 eV with its self-interaction avoided. So it may belong or pass to the host, and that charge may not be stable.", "At a charge of +2, some of the holes are in a bond between the host's own O atoms. In DD-RSH-CAM the lowest such bond that we found in the perfect crystal, calculated likewise, has its own level (+2/0) 1.01 eV above the valence-band top.", "This Ti has no valence electron left to give once the defect's charge is 0, so at +2 the further holes are on the host's atoms.", "Only the nearest neighbours are listed, so longer bonds may be left out."]}, "run_times": ["HSE06 single point, with a search for lower states, in our DFT code (96 atoms): 385 s on 8 vCPUs (AMD EPYC).", "HSE06 relaxation, with a search for lower states, in our DFT code, 6 runs (96 atoms): 219 to 2,253 s each on 8 vCPUs (AMD EPYC, Intel Xeon).", "HSE06 band edges of the host in our DFT code (12 atoms): 14 s on 16 vCPUs (AMD EPYC).", "HSE06 relaxation of the host's own cell in our DFT code (12 atoms): 37 s on 8 vCPUs (Intel Xeon).", "HSE06 band edges of the host in our DFT code (12 atoms): 145 s on 8 vCPUs (Intel Xeon).", "DD-RSH-CAM single point, with a search for lower states, in our DFT code, 2 runs (96 atoms): 615 to 680 s each on 8 vCPUs (AMD EPYC, Intel Xeon).", "DD-RSH-CAM relaxation, with a search for lower states, in our DFT code, 6 runs (96 atoms): 500 to 4,940 s each on 8 vCPUs (AMD EPYC, Intel Xeon).", "DD-RSH-CAM band edges of the host in our DFT code (12 atoms): 18 s on 16 vCPUs (AMD EPYC).", "DD-RSH-CAM relaxation of the host's own cell in our DFT code (12 atoms): 68 s on 8 vCPUs (AMD EPYC).", "DD-RSH-CAM band edges of the host in our DFT code (12 atoms): 216 s on 8 vCPUs (Intel Xeon).", "r²SCAN single point, with a search for lower states, in our DFT code, 5 runs (96 atoms): 43 to 355 s each on 8 vCPUs (AMD EPYC, Intel Xeon).", "r²SCAN single point of a reference in our DFT code, 2 runs (2 atoms): 6 to 8 s each on 8 vCPUs (AMD EPYC).", "G₀W₀ of the host in our DFT code (12 atoms): 8 s on 16 vCPUs (AMD EPYC).", "G₀W₀ of a doped supercell in our DFT code (96 atoms): 326 s on 16 vCPUs (Intel Xeon)."]}